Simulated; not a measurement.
{"material": "amorphous Al₈₀Y₂₀ oxide", "family": "silicate glasses and oxynitrides", "design": {"base": "Al", "second": "Y", "second_percent": 20, "third": null, "third_percent": 0, "fourth": null, "fourth_percent": 0, "nitrogen": 0}, "nominal_atomic_percent": {"Al": 32.0, "O": 60.0, "Y": 8.0}, "method": "One cell of this glass, which learned potentials quenched from the melt and DFT then relaxed. One cell's values scatter about the glass's. Springs kept the hot anions from pairing. So fast a quench leaves more disorder than a real glass has, and the composition may really crystallise or unmix. VASP then calculated the cells in r²SCAN+rVV10 at one k-point, without spin. A cell counts as relaxed if no force is over 0.15 eV/Å. A learned potential proposes how the ions follow a strain or a field, and directions in which it slides are pinned. That can leave one cell's modulus a fifth too high. The moduli are Voigt's averages, an upper bound. Neighbours are counted within 1.32 times the cation's usual distance to its three nearest anions, and their means are over the cations. The mean bond length averages each kind of bond's median. The formation energy is from the elements' crystals and molecules, whose runs had their own cutoff and k-meshes, with no correction. The electrons' responses are plain r²SCAN's. The spectrum is of independent electrons on a finer mesh, with the empty bands raised by HSE06's shift. Tauc's line is fitted where α is 30,000 to 200,000 per cm, and no gap is given where it ends well below the cells' lowest transitions. The index is at 633 nm, from ε∞ in a finite field, with that spectrum's dispersion.", "check_against_measurements": {"summary": "Against measurements on dense films and bulk glasses of oxides and oxynitrides, this method's mean error, and its root-mean-square error in a change, were: density 1% low and 5% (45 cases); Young's modulus 18% low and 21% (29 cases); index 1% high and 3% (34 cases); dielectric constant κ 3% low and 37% (76 cases); Tauc gap 13% low and 23% (31 cases, and 1 with no value). Over amorphous materials of all sorts, they were 1% high and 2% for 50 bond lengths, and 1% high and 13% for 53 coordination numbers. No formation energy or thermal conductivity was compared.", "properties": {"density": {"bar": "met", "least_change_taken_as_resolved": "12%"}, "Young's modulus": {"bar": "missed, with an error in a change of 21% (23% among films), against a bar of 11% and 64% for predicting no change", "least_change_taken_as_resolved": "26%"}, "refractive index": {"bar": "missed, with an error in a change of 4.1% among films, against a bar of 3.5% and 19% for predicting no change", "least_change_taken_as_resolved": "7%"}, "dielectric constant κ": {"bar": "missed, with an error in a change of 37% (45% among films), against a bar of 15% and 90% for predicting no change", "least_change_taken_as_resolved": "57%"}, "Tauc gap": {"bar": "missed, with an error in a change of 23%, against a bar of 9% and 39% for predicting no change", "least_change_taken_as_resolved": "26%"}, "mean bond length": {"bar": "missed, with an error in a change of 2.7% among films, against a bar of 2% and 22% for predicting no change", "least_change_taken_as_resolved": "4%"}, "mean coordination number": {"bar": "missed, with an error in a change of 13% (15% among films), against a bar of 10% and 69% for predicting no change", "least_change_taken_as_resolved": "17%"}}}, "atoms_in_the_cell": {"Al": 32, "O": 60, "Y": 8}, "density_g_per_cm3": 3.737, "youngs_modulus_gpa": 136.166, "mean_coordination": 4.9, "mean_bond_length_angstrom": 1.946, "formation_energy_ev_per_atom": -3.378, "bulk_modulus_gpa": 103.434, "shear_modulus_gpa": 53.165, "failures": [], "structure_from_the_learned_potential": {"cubic_cell_side_angstrom": 10.417, "positions_angstrom": {"Al": [[9.92, 10.056, 5.641], [2.752, 3.094, 7.436], [8.086, 1.998, 5.916], [10.137, 3.531, 8.151], [7.09, 8.75, 7.677], [4.488, 8.23, 8.709], [2.43, 0.685, 6.097], [6.185, 6.511, 10.214], [1.094, 0.908, 8.744], [5.275, 9.359, 1.133], [6.571, 2.111, 0.401], [8.264, 0.136, 1.421], [0.797, 1.832, 3.956], [0.269, 2.984, 0.993], [2.729, 9.754, 3.313], [2.477, 8.576, 10.402], [8.215, 1.116, 8.704], [10.361, 8.781, 8.346], [5.052, 1.926, 5.055], [0.697, 0.179, 0.968], [7.316, 5.906, 2.54], [1.816, 8.294, 5.515], [1.587, 4.774, 3.404], [8.961, 5.001, 0.246], [1.348, 5.73, 0.562], [9.208, 6.286, 7.851], [4.861, 9.099, 5.658], [5.233, 3.942, 2.462], [1.964, 6.192, 8.035], [3.844, 4.318, 9.866], [8.149, 2.967, 2.915], [3.571, 5.749, 5.732]], "O": [[0.748, 0.89, 5.472], [5.312, 5.175, 9.459], [4.072, 3.805, 1.131], [10.17, 3.806, 9.877], [6.437, 2.601, 5.969], [6.684, 8.471, 5.943], [0.382, 1.618, 2.227], [5.183, 0.993, 0.67], [8.335, 0.295, 5.922], [9.568, 9.271, 4.139], [8.668, 2.586, 7.573], [9.047, 2.627, 4.576], [1.105, 2.51, 7.814], [0.52, 8.938, 6.568], [8.072, 5.743, 6.472], [4.536, 7.482, 4.873], [4.742, 9.318, 7.4], [7.82, 4.662, 3.698], [3.051, 9.619, 5.353], [9.18, 3.702, 1.642], [2.738, 4.766, 7.057], [7.923, 1.154, 2.821], [0.403, 7.007, 8.495], [2.962, 7.491, 8.933], [2.272, 5.133, 9.602], [2.182, 7.2, 1.157], [4.332, 9.302, 2.671], [9.727, 9.619, 1.323], [5.465, 0.21, 4.921], [4.67, 2.659, 3.493], [9.833, 0.265, 8.4], [3.585, 2.074, 6.152], [7.838, 7.345, 3.373], [5.187, 5.222, 6.284], [1.088, 9.481, 9.69], [1.765, 8.301, 3.726], [8.709, 8.093, 7.98], [4.138, 9.407, 10.047], [2.393, 6.958, 6.387], [2.533, 0.442, 7.848], [3.095, 5.381, 4.013], [10.112, 6.238, 0.816], [1.087, 3.472, 4.404], [6.676, 3.238, 1.737], [1.204, 1.617, 10.408], [6.945, 9.458, 1.634], [1.483, 4.249, 1.677], [10.357, 4.952, 7.191], [2.47, 1.06, 3.643], [3.74, 2.852, 8.88], [2.223, 9.939, 1.513], [8.259, 5.285, 8.999], [6.457, 2.436, 9.094], [6.947, 10.365, 8.371], [5.21, 7.486, 0.913], [7.472, 5.882, 0.838], [5.596, 5.596, 2.938], [6.153, 7.621, 8.793], [0.32, 5.949, 3.736], [8.169, 1.283, 0.096]], "Y": [[6.538, 6.405, 5.124], [4.787, 0.831, 8.661], [10.156, 7.759, 2.651], [7.377, 9.638, 4.019], [3.911, 7.062, 2.725], [3.352, 1.772, 1.739], [9.629, 4.725, 5.09], [6.584, 4.26, 7.771]]}}, "structure_relaxed_by_dft": {"cubic_cell_side_angstrom": 10.404, "positions_angstrom": {"Al": [[9.899, 10.046, 5.64], [2.748, 3.089, 7.421], [8.068, 1.995, 5.914], [10.126, 3.533, 8.142], [7.078, 8.744, 7.662], [4.479, 8.212, 8.694], [2.422, 0.682, 6.089], [6.182, 6.504, 10.199], [1.095, 0.904, 8.73], [5.274, 9.345, 1.129], [6.573, 2.109, 0.403], [8.268, 0.137, 1.416], [0.797, 1.819, 3.946], [0.276, 2.977, 0.996], [2.736, 9.738, 3.308], [2.477, 8.563, 10.391], [8.201, 1.125, 8.695], [10.347, 8.772, 8.342], [5.037, 1.93, 5.05], [0.71, 0.176, 0.964], [7.301, 5.901, 2.539], [1.809, 8.287, 5.507], [1.586, 4.766, 3.404], [8.945, 4.985, 0.254], [1.339, 5.719, 0.556], [9.195, 6.285, 7.849], [4.849, 9.087, 5.65], [5.218, 3.94, 2.462], [1.953, 6.177, 8.02], [3.837, 4.309, 9.848], [8.134, 2.965, 2.915], [3.568, 5.754, 5.722]], "O": [[0.741, 0.89, 5.467], [5.3, 5.173, 9.446], [4.063, 3.796, 1.126], [10.159, 3.795, 9.868], [6.419, 2.598, 5.968], [6.666, 8.464, 5.932], [0.38, 1.601, 2.222], [5.184, 0.987, 0.663], [8.311, 0.292, 5.921], [9.552, 9.263, 4.137], [8.661, 2.587, 7.561], [9.022, 2.623, 4.573], [1.105, 2.51, 7.804], [0.519, 8.933, 6.565], [8.064, 5.736, 6.471], [4.518, 7.467, 4.878], [4.731, 9.305, 7.389], [7.807, 4.657, 3.698], [3.043, 9.608, 5.343], [9.17, 3.688, 1.646], [2.741, 4.76, 7.043], [7.905, 1.155, 2.812], [0.399, 7.002, 8.497], [2.956, 7.471, 8.922], [2.264, 5.115, 9.585], [2.184, 7.183, 1.146], [4.342, 9.293, 2.675], [9.725, 9.603, 1.312], [5.451, 0.214, 4.912], [4.659, 2.654, 3.488], [9.816, 0.271, 8.393], [3.569, 2.073, 6.133], [7.818, 7.344, 3.367], [5.179, 5.218, 6.28], [1.093, 9.473, 9.671], [1.765, 8.292, 3.718], [8.697, 8.088, 7.959], [4.136, 9.39, 10.032], [2.379, 6.95, 6.378], [2.537, 0.447, 7.838], [3.099, 5.365, 4.006], [10.093, 6.226, 0.823], [1.079, 3.461, 4.394], [6.661, 3.235, 1.739], [1.217, 1.618, 10.394], [6.946, 9.449, 1.613], [1.477, 4.25, 1.677], [10.358, 4.958, 7.188], [2.463, 1.052, 3.638], [3.755, 2.851, 8.851], [2.234, 9.915, 1.506], [8.251, 5.273, 8.994], [6.467, 2.43, 9.08], [6.937, 10.353, 8.367], [5.208, 7.477, 0.911], [7.457, 5.864, 0.84], [5.583, 5.589, 2.935], [6.15, 7.612, 8.777], [0.328, 5.95, 3.745], [8.175, 1.29, 0.099]], "Y": [[6.535, 6.397, 5.118], [4.792, 0.828, 8.649], [10.13, 7.747, 2.644], [7.356, 9.631, 4.004], [3.898, 7.052, 2.72], [3.356, 1.763, 1.737], [9.618, 4.716, 5.09], [6.568, 4.263, 7.759]]}}, "run_times": ["melt and quench on the learned potential PET-MAD-S 1.6, 4 runs (100 atoms): 3,177 to 3,321 s each on 4 vCPUs (Intel Xeon).", "r²SCAN+rVV10 relaxation in VASP, 6 runs (100 atoms): 208 to 643 s each on 16 vCPUs (AMD EPYC, Intel Xeon).", "r²SCAN response to a field in VASP, 4 runs (100 atoms): 685 to 1,475 s each on 16 vCPUs (AMD EPYC, Intel Xeon).", "r²SCAN+rVV10 force constants in VASP, 4 runs (100 atoms): 391 to 611 s each on 16 vCPUs (AMD EPYC, Intel Xeon).", "r²SCAN+rVV10 elastic constants in VASP, 6 runs (100 atoms): 559 to 1,022 s each on 16 vCPUs (AMD EPYC, Intel Xeon).", "HSE06 levels in VASP, 4 runs (100 atoms): 124 to 219 s each on 16 vCPUs (AMD EPYC).", "r²SCAN optical spectrum in VASP, 4 runs (100 atoms): 407 to 568 s each on 16 vCPUs (AMD EPYC, Intel Xeon).", "melt and quench on the learned potential PET-MAD-S 1.6 (with VASP's single points, to correct its pressure), 2 runs (100 atoms): 5,497 to 6,257 s each on 4 vCPUs (AMD EPYC)."]}